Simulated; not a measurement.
{"formula": "CdMn2O4", "space_group": "I4_1/amd", "property": "dielectric response", "method": {"name": "r²SCAN+U (U = 1.7 eV on Mn) finite displacements for the vibrations and the Born charges, by forces and Berry phases, and HSE06 perturbation theory for the electronic permittivity, at 0 K, in its magnetic order and averaged over that order's domains", "program": "dft", "known_error": "In our tests of this method on magnetic insulators in which HSE06 gave a value, most of them with a U, the electronic permittivity was typically 5% from the measured one (12 crystals, whose mean errors reached 10%), and the static one typically 7% (15, many measured at room temperature, whose mean errors reached 21%)."}, "notes": ["Perturbation theory here doesn't take r²SCAN with spin, so the electronic permittivity is HSE06's, on the same structure.", "The indices and the reflectance, at normal incidence, hold well below the gap and above the vibrations, and the polarisability is by Clausius and Mossotti's relation. A single permittivity is a mean over directions, and the single index and the reflectance follow from the mean electronic permittivity. The principal indices are listed lowest first, and the birefringence is their spread.", "Tensors have x along a and y in the plane of a and b, and a Born tensor is that of the atom at its site's listed position, with a row for each direction of the field.", "The listed frequencies are harmonic, at Γ and transverse, with each degenerate set given once. Stability away from Γ wasn't calculated.", "The remaining notes are on the crystal's structure and ground state.", "In our tests on oxides, the gap in r²SCAN with a U missed measured ones by 0.5 eV on average, and was about as often too wide as too narrow.", "r²SCAN+U can choose the wrong magnetic order, or give one to a crystal that really has none."], "caution": "Some of these results are doubtful; see the notes after them.", "structure": {"origin_choice": 2, "cell": {"a": 5.837, "c": 9.866}, "sites": [["Cd", "4a", 0, 0.75, 0.125], ["Mn", "8d", 0, 0, 0.5], ["O", "16h", 0, 0.0335, 0.2656]], "relaxed_in": "r²SCAN+U (U = 1.7 eV on Mn)", "starting_structure": "a calculated one from the Materials Project"}, "values": {"static_permittivity": 11.4, "electronic_permittivity": 4.62, "ionic_permittivity": 6.75, "refractive_index": 2.15, "principal_refractive_indices": [1.989, 2.225, 2.225], "birefringence": 0.237, "reflectance_below_the_gap": 0.133, "electronic_polarisability_Å3_per_formula_unit": 11.0, "static_permittivity_tensor": [[11.7, 0, 0], [0, 11.7, 0], [0, 0, 10.7]], "electronic_permittivity_tensor": [[4.95, 0, 0], [0, 4.95, 0], [0, 0, 3.95]], "born_charges_e": [{"site": "Cd", "mean": 2.44, "tensor": [[2.52, 0, 0], [0, 2.52, 0], [0, 0, 2.27]]}, {"site": "Mn", "mean": 3.05, "tensor": [[2.14, 0, 0], [0, 4.68, -0.81], [0, -0.32, 2.34]]}, {"site": "O", "mean": -2.13, "tensor": [[-2.63, 0, 0], [0, -2.03, -0.14], [0, -0.11, -1.74]]}], "infrared_active_frequencies_cm-1": [103, 147, 152, 205, 283, 370, 385, 476, 595, 596], "permittivity_that_each_adds": [0.79, 0.24, 0.06, 0.47, 1.98, 0.14, 0.18, 2.42, 0.03, 0.44], "other_optical_frequencies_cm-1": [111, 132, 182, 222, 274, 279, 326, 353, 354, 370, 383, 455, 469, 472, 501, 559, 620, 644, 663], "highest_polar_longitudinal_frequency_cm-1": 702}, "ground_state": {"method": "r²SCAN+U", "program": "dft", "energy_above_hull_meV_per_atom": 0, "magnetic_order": "antiferromagnetic"}, "notes_on_the_results": {"notes": ["Of the 6.75 that the ions add to the mean permittivity, 2.42 comes from the vibration at 476 cm⁻¹ (kinetic energy 66% O and 34% Mn), 1.98 from that at 283 cm⁻¹ (73% O and 24% Mn) and 0.79 from that at 103 cm⁻¹ (43% Mn, 36% Cd and 21% O). The polar vibrations' mean frequency, weighted by what each adds and taken over inverse squares, is 220 cm⁻¹.", "The lowest optical vibration's kinetic energy is 43% Mn, 36% Cd and 21% O, and the highest one's 100% O.", "Where the gap without exact exchange is narrow or closed, as it is here, HSE06's electronic permittivity can be far off.", "The structure's symmetry forbids piezoelectricity.", "For comparison, the crystal was relaxed again and calculated wholly in PBEsol, with a U of 3.9 eV on Mn. Its volume there is 0.3% smaller. Its gap on the k-mesh is then 1.31 eV. That gives a mean electronic permittivity of 5.79 and a static one of 12.2, with the lowest vibration at 101 cm⁻¹. That relaxation, and any run in PBEsol with phonons or Berry phases, count in this record's times, but not in its values.", "The remaining notes are on the crystal's structure and ground state.", "Learned potentials relaxed some other structures of this formula and put them higher, and DFT didn't calculate them, so one may still be lower.", "In its magnetic order, a distortion strains the crystal by up to 0.6%, which is averaged out in the structure that is given."]}, "run_times": {"this_property": ["r²SCAN+U finite-difference Γ-point phonons with their ground state (14 atoms, 5×5×5 k-mesh, spin-polarised): 7.8 min on 16 vCPUs (Intel Xeon).", "r²SCAN+U single point with Berry-phase polarisation, 12 runs (14 atoms, 5×5×5 k-mesh, spin-polarised): 16 to 44 s each on 16 vCPUs, summing to 6.6 min.", "HSE06 single point (14 atoms, 3×3×3 k-mesh, spin-polarised): 85 s on 16 vCPUs (Intel Xeon).", "HSE06 DFPT permittivity and Born charges with their ground state (14 atoms, 3×3×3 k-mesh, further k-points of its own for the field's response, spin-polarised): 4.2 min on 16 vCPUs (AMD EPYC).", "PBEsol+U single point, 4 runs (14 atoms, spin-polarised): from 8 s (32 k-points, light settings) to 19 s (4×4×4 k-mesh) on 4 vCPUs (AMD EPYC), summing to 54 s.", "PBEsol+U single point (14 atoms, 245 k-points, spin-polarised): 12 s on 16 vCPUs (AMD EPYC).", "PBEsol+U search for the lowest filling of the orbitals, 2 runs (14 atoms, 16 k-points, spin-polarised, light settings): 6 to 11 s each on 4 vCPUs (AMD EPYC).", "PBEsol+U relaxation (14 atoms, 4×4×4 k-mesh, spin-polarised, 5 steps): 10 s on 16 vCPUs (AMD EPYC).", "PBEsol+U single point with band energies, 3 runs (14 atoms, 245 k-points, spin-polarised): from 17 s (bands at 60 k-points) to 20 s (bands at 84 k-points) on 16 vCPUs (AMD EPYC), summing to 55 s.", "PBEsol+U DFPT Γ-point phonons, permittivity and Born charges with their ground state (14 atoms, 128 k-points, further k-points of its own for the field's response, spin-polarised): 3.1 min on 16 vCPUs (Intel Xeon).", "Together these used 6.6 vCPU-hours."]}}